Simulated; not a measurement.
{"formula": "LiPdPb", "space_group": "P6_3/mmc", "property": "Bader charges", "method": {"name": "r²SCAN, with Bader's analysis of the density", "program": "our DFT code", "known_error": "In our tests on over 100 crystals, our DFT code's and VASP's mean charges of an element differed by 0.01 e in the median, and by about 0.3 e at most, in perchlorates, where our DFT code's match a calculation with all the electrons."}, "notes": ["A Bader charge is not an oxidation state: in a salt it's usually smaller, and in an alloy it also counts how the atoms share the space.", "Our own script averages the atoms' charges, and gives any maximum of the density on a bond between two like atoms of a non-metal or metalloid to those atoms.", "Electrons between the atoms, as in an electride, count as an atom's unless the density has a maximum there.", "The values leave out spin–orbit coupling."], "values": {"mean_charges_e": {"Li": 0.87, "Pd": -0.81, "Pb": -0.06}, "mean_basin_volumes_Å3": {"Li": 3.9, "Pd": 24.8, "Pb": 27.6}}, "structure": {"cell": {"a": 4.738, "c": 5.793}, "sites": [["Li", "2a", 0, 0, 0], ["Pd", "2c", "1/3", "2/3", 0.25], ["Pb", "2d", "1/3", "2/3", 0.75]], "relaxed_in": "r²SCAN", "starting_structure": "a calculated one from the Alexandria database"}, "ground_state": {"method": "r²SCAN", "program": "our DFT code", "energy_above_hull_meV_per_atom": 20, "magnetic_order": "none"}, "notes_on_the_results": {"notes": ["The remaining notes are on the crystal's structure and ground state.", "The crystal lies 20 meV per atom above another structure of this formula, one from our own calculations in space group Cmcm."]}, "run_times": {"this_property": ["Our DFT code, r²SCAN single point with Bader charges (6 atoms, 1,089 k-points): 15 s on 4 vCPUs (Intel Xeon)."]}}